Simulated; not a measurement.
{"formula": "Sc4MgRu", "space_group": "P4/mmm", "property": "plasma frequency and Fermi velocity", "method": {"name": "r²SCAN", "program": "The DFT code and BoltzTraP2 26.3.1", "known_error": "In our tests on 28 metals, its plasma frequencies missed the measured ones by 13% in the median and were mostly too high, most of all in the magnets Fe and FeSn, at 1.7 and 2.6 times the measured."}, "notes": ["BoltzTraP2 interpolated the bands from 570 irreducible k-points. The sums over the Fermi surface are at 300 K, without spin–orbit coupling. The plasma frequency is Drude's, unscreened. All electrons are taken to have one mean free path λ, which isn't calculated. Correlations that make electrons heavier are left out.", "These are the figures of the magnetic order that is given, and can change much with that order.", "The remaining notes are on the crystal's structure and ground state.", "r²SCAN can give a metal moments that are too large, or that the real one lacks, and can choose the wrong order."], "structure": {"cell": {"a": 3.273, "c": 12.155}, "sites": [["Sc", "2g", 0, 0, 0.3758], ["Sc", "2h", 0.5, 0.5, 0.1851], ["Mg", "1a", 0, 0, 0], ["Ru", "1d", 0.5, 0.5, 0.5]], "relaxed_in": "r²SCAN", "starting_structure": "a calculated one from the Alexandria database"}, "values": {"plasma_frequency_eV": 2.36, "rms_fermi_velocity_1e5_m_per_s": 2.76, "resistivity_times_mean_free_path_1e-16_ohm_m2": 27.2, "lowest_plasma_frequency_eV": 0.66, "highest_plasma_frequency_eV": 2.85, "resistivity_times_mean_free_path_along_best_axis_1e-16_ohm_m2": 19.0, "resistivity_times_mean_free_path_along_worst_axis_1e-16_ohm_m2": 208}, "ground_state": {"method": "r²SCAN", "program": "dft", "energy_above_hull_meV_per_atom": 47, "magnetic_order": "antiferromagnetic"}, "notes_on_the_results": {"notes": ["The plasma frequency is 2.85 eV in the ab plane and 0.66 along c, with a root mean square of 2.36. On their own k-mesh, these sums have 0.61 states per eV and atom at the Fermi level.", "The resistivity times λ is 19.0 × 10⁻¹⁶ Ω m² in the ab plane and 208 along c, with a harmonic mean of 27.2."]}, "run_times": {"this_property": ["r²SCAN single point with band energies, 7 runs (12 atoms, 324 k-points, spin-polarised): from 17 s (bands at 49 k-points) to 64 s (bands at 320 k-points) on 16 vCPUs (AMD EPYC), summing to 5.0 min.", "BoltzTraP2, band interpolation and Boltzmann transport, 4 runs (12 atoms): from 6 s (18 bands, 100 irreducible k-points) to 9 s (18 bands, 570 irreducible k-points) on 4 vCPUs (AMD EPYC), summing to 29 s.", "Together these used 81 vCPU-minutes."]}}